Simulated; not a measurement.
{"formula": "GdNi3", "space_group": "R-3m", "property": "relaxed structure and formation energy", "method": {"name": "r²SCAN", "program": "dft", "known_error": "On alloys and other crystals with few anions or none in our tests, it missed measured formation enthalpies by 0.05 eV per atom and volumes by 1.5% on average. Its competing phases and elements may have used one too. Put on one zero, their energies agreed within 0.13 meV per atom in nine of ten, but about one magnetic run in fifty ended in another state."}, "notes": ["A learned potential took the relaxation's first steps, and DFT finished it. No distortion of lower symmetry was looked for, except any that an order of spins or orbitals brings, so the crystal may be unstable against one.", "The hull is built from a list of measured and predicted phases of these elements, in the same method. Most of those were relaxed by a learned potential and then loosely by DFT, which in a few left the potential's cell as it was.", "In our tests the cohesive energies of 22 transition metals missed by 0.4 eV per atom on average, and a compound carries its elements' errors in proportion.", "The states at the Fermi level are averaged over about 0.1 eV.", "A label such as Gd1 counts that element's sites, in the structure's order.", "The formation energy is relative to ferromagnetic hcp Gd and ferromagnetic fcc Ni.", "r²SCAN can give a metal moments that are too large, or that the real one lacks, and can choose the wrong order."], "caution": "Some of these results are doubtful; see the notes after them.", "structure": {"cell": {"a": 4.949, "c": 24.212}, "sites": [["Gd", "3a", 0, 0, 0], ["Gd", "6c", 0, 0, 0.1384], ["Ni", "3b", 0, 0, 0.5], ["Ni", "6c", 0, 0, 0.3331], ["Ni", "18h", 0.1663, 0.8337, 0.2524]], "relaxed_in": "r²SCAN", "before_relaxation": {"source": "a measured one from the Crystallography Open Database", "space_group": "R-3m", "cell": {"a": 4.99, "c": 24.54}, "sites": [["Gd", "3a", 0, 0, 0], ["Gd", "6c", 0, 0, 0.141], ["Ni", "3b", 0, 0, 0.5], ["Ni", "6c", 0, 0, 0.333], ["Ni", "18h", 0.1667, 0.8333, 0.2513]]}}, "values": {"formation_energy_eV_per_atom": -0.323, "energy_above_hull_meV_per_atom": 0, "cohesive_energy_eV_per_atom": 4.82, "band_gap_eV": 0.0, "states_at_fermi_level_per_eV_per_atom": 0.73, "unenhanced_sommerfeld_coefficient_mJ_per_K2_per_mol_of_atoms": 1.71, "density_g_per_cm3": 9.7, "volume_Å3_per_atom": 14.26, "magnetic_order": "ferrimagnetic", "kind_of_order_is_decided_in_this_method": true, "net_moment_μB_per_formula_unit": 6.54, "dimensions_of_bonding": 3, "is_polar": false, "nearest_neighbours_Å": {"Ni–Ni": 2.42, "Gd–Ni": 2.84}, "neighbours": {"Gd1": "18 Ni (6 at 2.86 and 12 at 3.16 Å) and 2 Gd at 3.35 Å", "Gd2": "12 Ni (6 at 2.84, 3 at 2.94 and 3 at 3.11 Å) and 4 Gd (3 at 3.17 and 1 at 3.35 Å)", "Ni1": "6 Ni at 2.52 Å and 6 Gd at 2.94 Å [icosahedron]", "Ni2": "9 Ni (3 at 2.42, 3 at 2.43 and 3 at 2.86 Å) and 3 Gd at 2.86 Å", "Ni3": "7 Ni at 2.42 to 2.52 Å and 5 Gd (2 at 2.84, 1 at 3.11 and 2 at 3.16 Å) [icosahedron]"}, "lowest_mixture_of_other_formulas": [{"formula": "Gd2Ni7", "space_group": "R-3m", "share_of_atoms": 0.662, "formation_energy_eV_per_atom": -0.311, "structure_is_from": "the Materials Project"}, {"formula": "Gd7Ni16", "space_group": "I-42m", "share_of_atoms": 0.338, "formation_energy_eV_per_atom": -0.334, "structure_is_by_analogy": true}], "energy_above_that_mixture_meV_per_atom": -4}, "measured": ["Measured at an unlisted temperature: a = 4.990 Å and c = 24.540 Å (Bulletin de la Societe Francaise de Mineralogie et de Cristallographie 92, 9, 1969; COD 1522364). The relaxed volume is 3.0% smaller. In the measured cell, the relaxed fractional coordinates put every atom within 0.07 Å of its measured place.", "The measured magnetic order is ferrimagnetic, at low temperature (quoted by Kwiecień and Chełkowska, Molecular Physics Reports, 2004).", "The measured net moment is about 6.55 μB per formula unit (quoted by Kwiecień and Chełkowska, Molecular Physics Reports, 2004).", "The measured Curie temperature is 115 K, by AC susceptibility, on a polycrystal (Kwiecień and Chełkowska, Molecular Physics Reports, 2004).", "A real order can be non-collinear, or repeat over a longer distance than any of the few arrangements that are calculated.", "A measured moment includes the orbital part, which a calculation without spin–orbit coupling leaves out.", "Measured: saturation moment per atom 1.655 μB (polycrystal, 2 K, SQUID hysteresis loops).", "Measured: saturation moment per atom 1.64 μB (probably not fully saturated).", "Measured: saturation moment per atom 1.637 μB.", "Measured: volume 14.70 Å³/atom (diffraction)."], "notes_on_the_results": {"notes": ["Another structure of this formula, one built by analogy with a form of CeNi₃, in space group P6_3/mmc, lies 2 meV per atom above the crystal, which counts as a tie, and has nearly the same volume.", "The relaxed crystal is itself among the listed phases, one from the Materials Project, and the Materials Project or the COD lists a sample in its space group."]}, "run_times": {"relaxation_and_ground_state": ["r²SCAN single point, 55 runs (spin-polarised): from 53 s to 27 min (both of those: 12 atoms, 256 k-points, light settings) on 4 vCPUs, summing to 6.4 h.", "r²SCAN single point, 7 runs (12 atoms, 256 k-points, spin-polarised, light settings): 29 to 86 s each on 16 vCPUs, summing to 6.1 min.", "r²SCAN relaxation (12 atoms, 256 k-points, spin-polarised, 5 steps): 65 s on 4 vCPUs (Intel Xeon 6975P-C).", "r²SCAN single point, 17 runs (spin-polarised, light settings): from 13 s to 75 s (both of those: 12 atoms, 256 k-points) on 4 vCPUs, summing to 12 min.", "r²SCAN single point, 2 runs (12 atoms, spin-polarised): 11 s (500 k-points) and 28 s (256 k-points, light settings) on 16 vCPUs (AMD EPYC).", "r²SCAN single point with band energies (12 atoms, 500 k-points, bands at 150 k-points, spin-polarised): 88 s on 4 vCPUs (Intel Xeon 6975P-C).", "Together these used 28 vCPU-hours."]}}